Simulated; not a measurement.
{"formula": "InN", "space_group": "P6_3mc", "property": "the elastic constants, and the bulk, shear and Young's moduli", "method": {"name": "small strains, starting from the crystal as relaxed in rev-vdW-DF2", "program": "VASP 6.6.1", "run_in": "rev-vdW-DF2", "as_run": ["VASP strained the relaxed crystal, in rev-vdW-DF2."], "in_general": "The cell is strained slightly along each independent direction, its atoms are relaxed, and the elastic constants are read from the stresses, in the ground state's own method and magnetic order. The moduli are Hill's means for a dense polycrystal at 0 K. They say how a perfect crystal gives at first, and nothing of when it yields or breaks. Our DFT code, VASP or ABINIT gives the forces and stresses, and our own scripts fit the constants to them. Outside our DFT code they also relax the atoms, and they correct VASP's stress for its cutoff."}, "notes": ["VASP strained the relaxed crystal, in rev-vdW-DF2."], "values": {"bulk_modulus_in_GPa": 127, "shear_modulus_in_GPa": 53, "Young's_modulus_in_GPa": 138}, "structure": {"cell": {"a": 3.559, "c": 5.76}, "sites": [["In", "2b", "1/3", "2/3", 0], ["N", "2b", "1/3", "2/3", 0.3784]], "relaxed_in": "rev-vdW-DF2", "starting_structure": "a measured one from the Crystallography Open Database"}, "notes_on_the_results": {"notes": ["Elastic constants in GPa (atoms relaxed under strains of about 2%, x along a and y in the plane of a and b): C₁₁ = 204, C₁₂ = 98.5, C₁₃ = 81.0, C₃₃ = 212, C₄₄ = 46.2.", "A polycrystal, by Hill's mean: bulk modulus 127 GPa, shear modulus 52.5 GPa, Young's modulus 138 GPa, Poisson's ratio 0.32."]}, "run_times": {"this_calculation": ["The learned potential PET-OMat, finite-difference Hessian to precondition DFT's relaxation, 4 runs (4 atoms): 9 to 12 s each on 4 vCPUs (AMD EPYC), summing to 42 s.", "VASP, rev-vdW-DF2 relaxation in a fixed cell for the elastic constants, 4 runs (4 atoms, 5,733 k-points, 3 steps): 2.4 to 13 min each on 16 vCPUs, summing to 28 min.", "Together these used 7.5 vCPU-hours."]}}